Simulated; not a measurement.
{"stack_from_the_bottom_up": "W(110) | 3 atomic planes of Ta-terminated rock-salt TaN(111) | Cu(111)", "subject": "The electrical resistance and the adhesion of a thin crystalline layer between two conductors, as at the floor of a via in a chip's wiring.", "series": ["W(110) | 3 atomic planes of Ta-terminated rock-salt TaN(111) | another conductor (what changes is that conductor, and with it the match of the lattices)", "Cu(111) | 3 atomic planes of Ta-terminated rock-salt TaN(111) | another conductor (what changes is that conductor, and with it the match of the lattices)", "Films of Ta-terminated rock-salt TaN(111) between W(110) and Cu(111) (what changes is the film's thickness)"], "method": {"structure": "Plane-wave PAW r²SCAN in our DFT code, at 0 K, with a smooth cutoff centred on 510 eV and no spin–orbit coupling. The slab has 137 atoms and 69 Å², with vacuum beyond it and a dipole correction. Its crystals share one plane lattice, at which each bulk was relaxed along the normal. Each lead's outer planes keep that bulk's spacing, and the upper ones move as one block. The rest was relaxed with 12 k-points in the plane and 0.2 eV of Gaussian smearing, without spin.", "search": "The learned potentials PET-MAD-XS and PET-MAD proposed forms, in 450 relaxations and short anneals. Those varied each crystal's translation and twin, and the number of each lead's atoms at its face (by whole formula units), which come from or go to its bulk. 2 of 2 independent searches ended within 0.01 J/m² of PET-MAD's lowest. r²SCAN relaxed 7 forms, and the lowest that kept both leads' crystals whole is given. The faces, their terminations and orientation, and the repeat were chosen, and not searched. The interfaces were kept sharp, so mixing and reaction weren't tried. A separate search, which let N move, follows the structure.", "resistance": "Landauer transmission at zero bias between two semi-infinite perfect crystals, from plane-wave PAW DFT in our DFT code, in r²SCAN, PBEsol, LAK (the meta-GGA of Lebeda, Aschebrock and Kümmel) and PBEsol+SOC (with spin–orbit coupling), all on one structure. The junction's potential comes from a slab of 247 atoms, with about 15 Å or more of each crystal, k-points that span 38 Å or more, a Gaussian smearing of 0.1 eV and no search for lower electronic states. Each crystal's potential comes from a bulk run of its own. The plane waves fade out smoothly around 510 eV in r²SCAN, 480 eV in PBEsol, 570 eV in LAK and 480 eV in PBEsol+SOC. The conductance per area, G, is averaged over the electrons' energies at 300 K, with the atoms at rest, and is summed over 74 inequivalent k-points in r²SCAN, on a fixed mesh of 18×8. With G₁ and G₂ the perfect crystals' ballistic conductances, the specific resistance is 1/G − (1/G₁ + 1/G₂)/2, a formula that takes the arriving electrons' directions to be randomised. 1 fΩ m² is 10⁻¹⁵ Ω m².", "adhesion": "The work of adhesion parts two materials. A bare lead is left with a perfect, pure face, for which any atoms come from or go to its bulk, and a film stays on its other side. Each half keeps the stack's plane lattice, and was shaken and relaxed by r²SCAN, with no search for reconstructions. The energies are single points with 26 k-points and 0.15 eV of smearing, extrapolated to none, each with a search for lower electronic states, which tries other magnetic orders in r²SCAN only. PBEsol and RPBE use r²SCAN's structures, scaled evenly to their own mean volume of the two leads."}, "checks_and_errors": {"resistance": "This method missed its lab check. On sharp joins of 27 pairs of elemental metals, the main method differed from the resistances measured in cold, mostly sputtered multilayers by a factor of 1.8 on average, with 16 too high, and several off by over threefold. A magnet counted by a quarter of the sum of its two spins' resistances. Without the 4 pairs that mix most in those samples the mean factor was 1.6. Where two pairs' measurements differ by over 75%, it ordered them rightly 83% of the time. Through a layer of h-BN it was many orders of magnitude under the one measurement, whose transferred sheet may not have been in clean contact. We found no usable measurement for a conducting liner, a residue or a compound's join. As a second code, SIESTA with TBtrans repeated 88 of our smaller junctions in PBEsol, on the same structures and by the same formula. Of those, 53 had a liner or residue, and 81 were drawn at random. It gave no result on 2 more. It hadn't finished 2 more. Our DFT code's whole resistance differed from SIESTA's by a median 1.9%, and by at most 17%.", "adhesion": "Works of adhesion missed our lab check, on 12 similar pairs, nearly all with Cu. Clean cells at 0 K differed from the measurements, most of which were made hot, by 99% of their size on average (10 too high).", "our_tests_of_these_stacks": "In 12 stacks, longer leads with refined k-points moved the resistance by under 4%, but by 9% through graphene. In eight, denser k-points moved the work by under 1%. Relaxing 4 Å more of each lead moved the work by up to 3%, and the resistance by up to 4% in six joins and by 5, 9 and 21% through three crystalline films. In 11 such stacks drawn at random, a search of twice the effort from another seed found a form over 0.01 J/m² lower once, by 0.08 J/m². The match matters more: Mo(001) | TiN(001) | Mo(001) had about three times the resistance and twice the adhesion with Mo[100] along TiN[110], atom for atom, as with their cube axes aligned, at 8:9 cells.", "limits": "The film has no vacancies or grain boundaries, and its atoms are at rest, so it lacks a real film's own resistivity, and its resistance needn't rise with its thickness. A real liner is often amorphous, off its formula or oxidised. A small repeat has no widely spaced misfit dislocations, and fixes the crystals' orientation and strain. The given work keeps TaN's Ta face ideal, both in the stack and bare, though the bare face is only a local minimum. "}, "layers_in_r²SCAN": {"lower W": {"crystal": "bcc", "surface_cells": 10, "principal_strains_in_the_plane_percent": [-0.2, -2.2], "strain_along_the_normal_percent": 1.0}, "TaN": {"crystal": "rock salt", "surface_cells": 9, "principal_strains_in_the_plane_percent": [-4.1, -4.1], "height_from_its_lowest_atom_to_its_highest_A": 2.78, "mean_and_largest_distance_of_an_atom_from_its_crystal's_site_A": [0.11, 0.23], "least_angle_between_its_closest_rows_of_metal_atoms_and_those_of_the_crystal_below_deg": 0}, "upper Cu": {"crystal": "fcc", "surface_cells": 12, "principal_strains_in_the_plane_percent": [2.2, 2.2], "strain_along_the_normal_percent": -1.5, "least_angle_between_its_closest_rows_of_metal_atoms_and_those_of_the_crystal_below_deg": 29}, "atoms_added_to_the_lower_and_the_upper_lead's_perfect_face": [0, 0]}, "resistance": {"by_method": {"r²SCAN": {"specific_resistance_fOhm_m2": 2.8, "conductance_per_fOhm_m2": 0.2598, "perfect_crystal's_ballistic_conductance_per_fOhm_m2": {"lower W": 0.835, "upper Cu": 1.11}, "percent_of_channels_reflected": {"lower W": 68.9, "upper Cu": 76.6}, "percent_that_must_reflect_for_want_of_a_channel_at_the_same_wavevector_of_this_cell": {"lower W": 1.0, "upper Cu": 25.0}, "change_in_the_resistance_on_every_other_k_point_percent": -0.2}, "PBEsol": {"specific_resistance_fOhm_m2": 2.57, "conductance_per_fOhm_m2": 0.2806, "perfect_crystal's_ballistic_conductance_per_fOhm_m2": {"lower W": 0.917, "upper Cu": 1.11}, "percent_of_channels_reflected": {"lower W": 69.4, "upper Cu": 74.7}, "percent_that_must_reflect_for_want_of_a_channel_at_the_same_wavevector_of_this_cell": {"lower W": 1.0, "upper Cu": 19.0}, "change_in_the_resistance_on_every_other_k_point_percent": 0.6}, "LAK": {"specific_resistance_fOhm_m2": 3.04, "conductance_per_fOhm_m2": 0.2394, "perfect_crystal's_ballistic_conductance_per_fOhm_m2": {"lower W": 0.732, "upper Cu": 1.11}, "percent_of_channels_reflected": {"lower W": 67.3, "upper Cu": 78.5}, "percent_that_must_reflect_for_want_of_a_channel_at_the_same_wavevector_of_this_cell": {"lower W": 0.0, "upper Cu": 34.0}, "change_in_the_resistance_on_every_other_k_point_percent": -0.5}, "PBEsol+SOC": {"specific_resistance_fOhm_m2": 2.78, "conductance_per_fOhm_m2": 0.2577, "perfect_crystal's_ballistic_conductance_per_fOhm_m2": {"lower W": 0.775, "upper Cu": 1.11}, "percent_of_channels_reflected": {"lower W": 66.7, "upper Cu": 76.8}, "percent_that_must_reflect_for_want_of_a_channel_at_the_same_wavevector_of_this_cell": {"lower W": 0.0, "upper Cu": 30.0}, "change_in_the_resistance_on_every_other_k_point_percent": 0.3}}, "range_across_methods_as_percent_of_their_mean": 17.0, "what_it_adds_to_a_via_of_10_by_10_nm_in_r²SCAN_ohm": 28.0}, "adhesion": {"lower W | TaN": {"work_of_adhesion_J_m2": {"r²SCAN": 6.51, "PBEsol": 6.59, "RPBE": 5.69}, "work_functions_of_the_parted_faces_in_r²SCAN_eV": {"lower half": 4.93, "upper half": 5.22}}, "TaN | upper Cu": {"work_of_adhesion_J_m2": {"r²SCAN": 3.96, "PBEsol": 4.15, "RPBE": 3.19}, "work_functions_of_the_parted_faces_in_r²SCAN_eV": {"lower half": 5.13, "upper half": 4.75}}}, "other_low_forms": [{"r²SCAN_energy_over_the_given_form_J_m2": 0.021, "r²SCAN_specific_resistance_fOhm_m2": 2.78}], "with_copper_for_comparison": {"Cu(111) | 3 atomic planes of Ta-terminated rock-salt TaN(111) | Cu(111)": {"specific_resistance_fOhm_m2": {"r²SCAN": 0.995, "PBEsol": 1.0, "LAK": 0.983}, "work_of_adhesion_J_m2": {"r²SCAN": 4.01, "PBEsol": 4.2, "RPBE": 3.21}, "notes": ["These values are for the TaN's ideal Ta face. The lowest form that we found with N moved out from beneath such a face (1 N at the lower face, where each plane has 9 sites) is 0.08 J/m² higher in r²SCAN (2% of that interface's work)."]}}, "bonds_and_charges_in_r²SCAN": {"lower W | TaN": {"spacing_of_the_two_first_layers_A": 2.36, "their_ranges_of_heights_A": [0.08, 0.05], "pairs_of_the_two_materials": {"W-N": {"shortest_A": 3.77}, "W-Ta": {"shortest_A": 2.75, "within_3.48_A": {"per_nm2": 46.1, "mean_A": 3.0}}}, "atoms_at_the_interface": {"lower W": {"W": {"atoms": 10, "mean_bader_charge_e": -0.2}}, "TaN": {"Ta": {"atoms": 9, "mean_bader_charge_e": 1.11}}}}, "TaN | upper Cu": {"spacing_of_the_two_first_layers_A": 2.23, "their_ranges_of_heights_A": [0.09, 0.17], "pairs_of_the_two_materials": {"N-Cu": {"shortest_A": 3.54}, "Ta-Cu": {"shortest_A": 2.51, "within_3.32_A": {"per_nm2": 51.9, "mean_A": 2.85}}}, "atoms_at_the_interface": {"TaN": {"Ta": {"atoms": 9, "mean_bader_charge_e": 1.2}}, "upper Cu": {"Cu": {"atoms": 12, "mean_bader_charge_e": -0.23}}}}, "the leads' deeper relaxed planes": {"lower W": {"W": {"atoms": 20, "mean_bader_charge_e": 0.01}}, "upper Cu": {"Cu": {"atoms": 24, "mean_bader_charge_e": 0.0}}}, "net_bader_charge_e_per_nm2": {"lower W": -2.8, "TaN": 6.8, "upper Cu": -4.0}}, "notes": ["These values are for the TaN's ideal Ta face. The lowest form that we found with N moved out from beneath such a face (1 N at the lower face, where each plane has 9 sites) is 0.09 J/m² higher in r²SCAN (1.3% of that interface's work)."], "structure": {"about": "The relaxed slab. Its first 20 atoms and its next 24 are perfect crystal, which the lower and the upper lead continue.", "cell_A": [[5.1662, 0.0, 0.0], [-2.5831, 13.4222, 0.0], [0.0, 0.0, 38.0]], "atoms_A": [["W", -2.066, 10.738, 8.763], ["W", 0.258, 12.08, 8.763], ["W", 0.0, 0.0, 8.763], ["W", 2.325, 1.342, 8.763], ["W", -0.517, 2.684, 8.763], ["W", 1.808, 4.027, 8.763], ["W", -1.033, 5.369, 8.763], ["W", 1.292, 6.711, 8.763], ["W", -1.55, 8.053, 8.763], ["W", 0.775, 9.396, 8.763], ["W", -0.646, 10.067, 6.5], ["W", 1.679, 11.409, 6.5], ["W", -1.162, 12.751, 6.5], ["W", 3.745, 0.671, 6.5], ["W", 0.904, 2.013, 6.5], ["W", 3.229, 3.356, 6.5], ["W", 0.387, 4.698, 6.5], ["W", 2.712, 6.04, 6.5], ["W", -0.129, 7.382, 6.5], ["W", 2.196, 8.724, 6.5], ["Cu", 0.941, 11.389, 28.974], ["Cu", -1.642, 11.389, 28.974], ["Cu", 4.815, 0.204, 28.974], ["Cu", 2.232, 0.204, 28.974], ["Cu", 0.941, 2.441, 28.974], ["Cu", 3.524, 2.441, 28.974], ["Cu", 2.232, 4.678, 28.974], ["Cu", -0.351, 4.678, 28.974], ["Cu", 3.524, 6.915, 28.974], ["Cu", 0.941, 6.915, 28.974], ["Cu", -0.351, 9.152, 28.974], ["Cu", 2.232, 9.152, 28.974], ["Cu", 2.232, 12.134, 31.007], ["Cu", -0.351, 12.134, 31.007], ["Cu", 0.941, 0.949, 31.007], ["Cu", 3.524, 0.949, 31.007], ["Cu", 2.232, 3.186, 31.007], ["Cu", -0.351, 3.186, 31.007], ["Cu", 3.524, 5.423, 31.007], ["Cu", 0.941, 5.423, 31.007], ["Cu", -0.351, 7.66, 31.007], ["Cu", 2.232, 7.66, 31.007], ["Cu", 0.941, 9.897, 31.007], ["Cu", -1.642, 9.897, 31.007], ["W", -1.156, 12.753, 15.589], ["W", 3.804, 0.681, 15.571], ["W", 0.99, 2.02, 15.538], ["W", 3.312, 3.357, 15.52], ["W", 0.438, 4.699, 15.533], ["W", 2.71, 6.046, 15.541], ["W", -0.193, 7.392, 15.51], ["W", 2.098, 8.72, 15.538], ["W", -0.738, 10.051, 15.578], ["W", 1.63, 11.397, 15.595], ["W", 0.253, 12.077, 13.312], ["W", 0.007, -0.008, 13.303], ["W", 2.34, 1.332, 13.289], ["W", -0.498, 2.678, 13.28], ["W", 1.824, 4.026, 13.267], ["W", -1.025, 5.371, 13.255], ["W", 1.289, 6.712, 13.262], ["W", 3.601, 8.06, 13.278], ["W", 0.756, 9.404, 13.288], ["W", 3.084, 10.742, 13.303], ["W", 1.674, 11.41, 11.039], ["W", -1.163, 12.75, 11.039], ["W", 3.75, 0.667, 11.037], ["W", 0.91, 2.008, 11.031], ["W", 3.234, 3.349, 11.024], ["W", 0.391, 4.695, 11.023], ["W", 2.714, 6.042, 11.023], ["W", -0.133, 7.388, 11.022], ["W", 2.188, 8.73, 11.027], ["W", -0.654, 10.071, 11.037], ["Ta", 2.66, 4.607, 17.923], ["Ta", 0.003, 3.086, 17.891], ["Ta", 2.608, 1.58, 17.884], ["Ta", 0.107, 0.099, 17.897], ["Ta", 0.223, 12.066, 17.914], ["Ta", 2.93, 10.622, 17.931], ["Ta", 0.423, 9.139, 17.928], ["Ta", 2.981, 7.632, 17.937], ["Ta", 0.254, 6.125, 17.923], ["N", 1.784, 3.113, 19.204], ["N", 4.372, 1.638, 19.226], ["N", 1.859, 0.134, 19.252], ["N", 1.943, 12.054, 19.315], ["N", -0.568, 10.575, 19.335], ["N", 2.048, 9.104, 19.299], ["N", -0.549, 7.649, 19.329], ["N", 1.963, 6.175, 19.291], ["N", -0.72, 4.644, 19.201], ["Ta", 1.002, 4.633, 20.574], ["Ta", 3.506, 3.185, 20.586], ["Ta", 0.934, 1.621, 20.585], ["Ta", 3.596, 0.158, 20.591], ["Ta", -1.471, 12.117, 20.651], ["Ta", 1.156, 10.547, 20.666], ["Ta", -1.47, 9.1, 20.665], ["Ta", 1.152, 7.651, 20.668], ["Ta", 3.684, 6.095, 20.615], ["Cu", 2.071, 9.129, 22.841], ["Cu", -0.28, 9.156, 22.923], ["Cu", -1.774, 11.105, 22.938], ["Cu", 0.718, 11.583, 22.91], ["Cu", 2.192, 0.363, 22.781], ["Cu", 2.415, 13.327, 22.809], ["Cu", 4.057, 2.081, 22.805], ["Cu", 1.383, 2.786, 22.784], ["Cu", -0.445, 4.519, 22.774], ["Cu", 2.35, 4.976, 22.796], ["Cu", 0.652, 6.716, 22.941], ["Cu", 3.413, 7.18, 22.898], ["Cu", -1.697, 9.805, 24.968], ["Cu", 0.909, 9.942, 24.938], ["Cu", -0.48, 12.169, 24.921], ["Cu", 2.181, 12.102, 24.938], ["Cu", 3.52, 0.877, 24.885], ["Cu", 0.923, 1.006, 24.831], ["Cu", -0.241, 3.175, 24.881], ["Cu", 2.421, 3.202, 24.887], ["Cu", 1.001, 5.327, 24.919], ["Cu", 3.609, 5.461, 24.882], ["Cu", 2.133, 7.637, 24.925], ["Cu", -0.38, 7.672, 24.97], ["Cu", -0.38, 10.647, 26.948], ["Cu", 2.217, 10.643, 26.969], ["Cu", 0.908, 12.869, 26.948], ["Cu", -1.679, 12.903, 26.946], ["Cu", 4.804, 1.689, 26.926], ["Cu", 2.229, 1.685, 26.916], ["Cu", 0.987, 3.9, 26.948], ["Cu", 3.576, 3.933, 26.941], ["Cu", 2.259, 6.148, 26.94], ["Cu", -0.313, 6.152, 26.95], ["Cu", 3.504, 8.377, 26.976], ["Cu", 0.932, 8.412, 26.965]]}, "forms_with_N_moved_into_an_interface": {"method": "A separate search moved N from the plane just beneath either Ta face into the interface, and left vacancies. An N counts as moved if it ends beyond the outer Ta plane's mean height. In 270 relaxations, the learned potentials PET-MAD-XS and PET-MAD varied how many moved, their places and the crystals' translation. r²SCAN relaxed their lowest form for 2 counts of moved N. The share between the two faces is the potentials' choice, and an energy covers both. N wasn't taken from deeper planes or dissolved in a neighbour, so a lower form may well exist, and no barrier was calculated. The single points, transmissions and partings are made as for the given form, and the last two only where this one is lower.", "r²SCAN_energy_over_the_lowest_ideal_form_on_the_relaxations'_k_points_J_m2": {"1 N at the lower face and 0 at the upper": 0.09, "1 N at the lower face and 1 at the upper": 0.26}, "the_lowest": {"form": "At lower W | TaN, 1 N, for a plane's 9, lies 1.1 Å beyond the mean height of the TaN's outer Ta plane, and 2.1 Å from the nearest atom (W) of the other material.", "single_point_energy_over_the_given_form_J_m2": {"r²SCAN": 0.09, "PBEsol": 0.01, "RPBE": 0.01}}}, "run_times": ["r²SCAN relaxation of a bulk crystal, in our DFT code, 3 runs (1 to 2 atoms): 4 to 6 s each on 8 vCPUs (AMD EPYC).", "r²SCAN relaxation of the bulk crystals on their common plane lattice, in our DFT code (1 atoms): 48 s on 8 vCPUs (AMD EPYC).", "search for the stack's forms with the learned potentials PET-MAD-XS and PET-MAD, 2 runs (137 atoms): 770 to 1,323 s each on 16 vCPUs (AMD EPYC).", "r²SCAN relaxation of the stack, in our DFT code, 4 runs (135 to 137 atoms): 1,467 to 3,918 s each on 16 vCPUs (AMD EPYC, Intel Xeon, Intel Xeon 6975P-C).", "r²SCAN relaxation of the stack, in our DFT code, in which at least one calculation stopped for want of memory, 3 runs (136 to 137 atoms): 1,776 to 2,140 s each on 16 vCPUs (AMD EPYC, AMD EPYC 9755, Intel Xeon 6975P-C).", "r²SCAN relaxation of the stack, in our DFT code, 5 runs (136 to 137 atoms): 47 to 177 s each on one H100.", "r²SCAN single point of a strained bulk crystal, in our DFT code (1 atoms): 21 s on 8 vCPUs (AMD EPYC).", "r²SCAN single point, in our DFT code, 4 runs (77 to 137 atoms): 125 to 154 s each on one H100.", "r²SCAN relaxation of one of the parted halves, in our DFT code, 4 runs (50 to 87 atoms): 69 to 578 s each on 16 vCPUs (AMD EPYC, AMD EPYC 9755, Intel Xeon, Intel Xeon 6975P-C).", "r²SCAN single point, in our DFT code, 2 runs (50 to 60 atoms): 830 to 1,952 s each on 16 vCPUs (AMD EPYC, Intel Xeon).", "PBEsol relaxation of a bulk crystal, in our DFT code (1 atoms): 8 s on 16 vCPUs (AMD EPYC).", "PBEsol relaxation of a bulk crystal, in our DFT code (1 atoms): 6 s on 8 vCPUs (AMD EPYC).", "PBEsol single point, in our DFT code, 2 runs (50 to 60 atoms): 416 to 535 s each on 16 vCPUs (AMD EPYC).", "RPBE relaxation of a bulk crystal, in our DFT code (1 atoms): 7 s on 16 vCPUs (AMD EPYC).", "RPBE relaxation of a bulk crystal, in our DFT code (1 atoms): 6 s on 8 vCPUs (AMD EPYC).", "RPBE single point, in our DFT code, 2 runs (50 to 60 atoms): 508 to 742 s each on 16 vCPUs (AMD EPYC, Intel Xeon).", "r²SCAN single point, in our DFT code, in which at least one calculation stopped for want of memory, 2 runs: 1,174 to 1,818 s each on 16 vCPUs (Intel Xeon).", "r²SCAN single point, in our DFT code (87 atoms): 3,490 s on 32 vCPUs (Intel Xeon).", "PBEsol single point, in our DFT code, in which at least one calculation stopped for want of memory, 2 runs: 221 to 350 s each on 16 vCPUs (AMD EPYC, Intel Xeon).", "PBEsol single point, in our DFT code (87 atoms): 751 s on 32 vCPUs (AMD EPYC).", "RPBE single point, in our DFT code, in which at least one calculation stopped for want of memory, 2 runs: 171 to 192 s each on 16 vCPUs (AMD EPYC).", "RPBE single point, in our DFT code, 2 runs (77 to 87 atoms): 772 to 1,370 s each on 32 vCPUs (AMD EPYC, Intel Xeon).", "PBEsol single point, in our DFT code, 3 runs (77 to 137 atoms): 42 to 81 s each on one H100.", "RPBE single point, in our DFT code, 2 runs (137 atoms): 77 to 83 s each on one H100.", "r²SCAN transmission in our DFT code, 2 runs (247 atoms): 174 to 179 s each on one H100.", "PBEsol transmission in our DFT code (247 atoms): 167 s on one H100.", "LAK transmission in our DFT code (247 atoms): 197 s on one H100.", "transmission in our DFT code, with no result as it ran out of memory: 219 s on one H100.", "PBEsol+SOC transmission in our DFT code, in which at least one calculation stopped for want of memory: 6 s on 32 vCPUs (Intel Xeon).", "PBEsol+SOC transmission in our DFT code (247 atoms): 1,314 s on one H100.", "search for forms with N moved into an interface with the learned potentials PET-MAD-XS and PET-MAD (137 atoms): 494 s on 16 vCPUs (Intel Xeon)."]}